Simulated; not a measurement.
{"formula": "Cu2Si", "space_group": "I4_1/amd", "property": "plasma frequency and Fermi velocity", "method": {"name": "r²SCAN", "program": "The DFT code and BoltzTraP2 26.3.1", "known_error": "In our tests on 28 metals, its plasma frequencies missed the measured ones by 13% in the median and were mostly too high, most of all in the magnets Fe and FeSn, at 1.7 and 2.6 times the measured."}, "notes": ["BoltzTraP2 interpolated the bands from 1003 irreducible k-points. The sums over the Fermi surface are at 300 K, without spin–orbit coupling. The plasma frequency is Drude's, unscreened. All electrons are taken to have one mean free path λ, which isn't calculated. Correlations that make electrons heavier are left out."], "caution": "The crystal's structure or ground state is in some doubt; see the notes after the results.", "structure": {"origin_choice": 2, "cell": {"a": 3.619, "c": 21.81}, "sites": [["Cu", "8e", 0, 0.25, 0.1244], ["Cu", "8e", 0, 0.25, 0.7905], ["Si", "8e", 0, 0.25, 0.293]], "relaxed_in": "r²SCAN", "starting_structure": "a calculated one from the Alexandria database"}, "values": {"plasma_frequency_eV": 6.52, "rms_fermi_velocity_1e5_m_per_s": 8.77, "resistivity_times_mean_free_path_1e-16_ohm_m2": 10.9, "lowest_plasma_frequency_eV": 6.01, "highest_plasma_frequency_eV": 6.77, "resistivity_times_mean_free_path_along_best_axis_1e-16_ohm_m2": 10.2, "resistivity_times_mean_free_path_along_worst_axis_1e-16_ohm_m2": 12.5}, "ground_state": {"method": "r²SCAN", "program": "dft", "energy_above_hull_meV_per_atom": 105, "magnetic_order": "none"}, "notes_on_the_results": {"notes": ["The plasma frequency is 6.77 eV in the ab plane and 6.01 along c, with a root mean square of 6.52. On their own k-mesh, these sums have 0.25 states per eV and atom at the Fermi level.", "The resistivity times λ is 10.2 × 10⁻¹⁶ Ω m² in the ab plane and 12.5 along c, with a harmonic mean of 10.9.", "The remaining notes are on the crystal's structure and ground state.", "Another structure of this formula, one from Alexandria in space group P-62m, lies 8 meV per atom below the crystal."]}, "run_times": {"this_property": ["r²SCAN single point with band energies (12 atoms, 324 k-points, bands at 72 k-points): 20 s on 4 vCPUs (Intel Xeon).", "r²SCAN single point with band energies, 7 runs (12 atoms, 324 k-points): from 7 s (bands at 335 k-points) to 19 s (bands at 320 k-points) on 16 vCPUs, summing to 98 s.", "BoltzTraP2, band interpolation and Boltzmann transport, 4 runs (12 atoms): from 12 s (6 bands, 72 irreducible k-points) to 20 s (7 bands, 1,003 irreducible k-points) on 4 vCPUs (Intel Xeon), summing to 64 s.", "Together these used 32 vCPU-minutes."]}}